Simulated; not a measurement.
{"formula": "Y6MnBi2", "space_group": "P-62m", "property": "plasma frequency and Fermi velocity", "method": {"name": "r²SCAN+rVV10", "program": "The DFT code and BoltzTraP2 26.3.1", "known_error": "In our tests on 28 metals, its plasma frequencies missed the measured ones by 13% in the median and were mostly too high, most of all in the magnets Fe and FeSn, at 1.7 and 2.6 times the measured."}, "notes": ["BoltzTraP2 interpolated the bands from 80 irreducible k-points. The sums over the Fermi surface are at 300 K, without spin–orbit coupling. The plasma frequency is Drude's, unscreened. All electrons are taken to have one mean free path λ, which isn't calculated. Correlations that make electrons heavier are left out.", "These are the figures of the magnetic order that is given, and can change much with that order.", "The remaining notes are on the crystal's structure and ground state.", "r²SCAN+rVV10 can give a metal moments that are too large, or that the real one lacks, and can choose the wrong order."], "structure": {"cell": {"a": 8.248, "c": 4.405}, "sites": [["Y", "3f", 0.4025, 0, 0], ["Y", "3g", 0.7614, 0, 0.5], ["Mn", "1a", 0, 0, 0], ["Bi", "2d", "1/3", "2/3", 0.5]], "relaxed_in": "r²SCAN+rVV10", "starting_structure": "a calculated one from the Materials Project"}, "values": {"plasma_frequency_eV": 1.62, "rms_fermi_velocity_1e5_m_per_s": 3.16, "resistivity_times_mean_free_path_1e-16_ohm_m2": 60.4, "lowest_plasma_frequency_eV": 1.22, "highest_plasma_frequency_eV": 2.22, "resistivity_times_mean_free_path_along_best_axis_1e-16_ohm_m2": 32.5, "resistivity_times_mean_free_path_along_worst_axis_1e-16_ohm_m2": 106, "spin_polarisation_of_current_percent": 35}, "ground_state": {"method": "r²SCAN+rVV10", "program": "dft", "energy_above_hull_meV_per_atom": 0, "magnetic_order": "ferrimagnetic"}, "notes_on_the_results": {"notes": ["The plasma frequency is 1.22 eV in the ab plane and 2.22 along c, with a root mean square of 1.62.", "The resistivity times λ is 106 × 10⁻¹⁶ Ω m² in the ab plane and 32.5 along c, with a harmonic mean of 60.4.", "The mean plasma frequency is 1.33 eV for the majority spin and 0.92 eV for the minority spin, which add in squares. In these sums the two spins have 0.19 and 0.10 states per eV and atom, with root-mean-square velocities of 3.24 and 3.00 × 10⁵ m/s. With one relaxation time, the current's spin polarisation is 35%, in favour of the majority spin."]}, "run_times": {"this_property": ["r²SCAN+rVV10 single point with band energies, 3 runs (9 atoms, 396 k-points, spin-polarised): from 24 s (bands at 42 k-points) to 49 s (bands at 320 k-points) on 16 vCPUs (AMD EPYC), summing to 99 s.", "BoltzTraP2, band interpolation and Boltzmann transport, 2 runs (9 atoms, 10 bands): 2 s (42 irreducible k-points) and 3 s (80 irreducible k-points) on 4 vCPUs (AMD EPYC).", "Together these used 27 vCPU-minutes."]}}